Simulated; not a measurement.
{"formula": "C18H18Cl2O", "space_group": "P-1", "property": "refractive index and optical absorption", "method": {"name": "r²SCAN+rVV10 by independent particles, moved to HSE06's gap, without excitons, local fields, phonons or spin–orbit coupling", "program": "dft", "known_error": "In our tests on three crystals of molecules or rare-gas atoms the refractive index was 6 to 9% too high, partly because their relaxed cells are denser than the measured ones."}, "notes": ["Local fields, which are strong in a molecule or a molecular ion, would lower the index most along its bonds, and can halve the birefringence, though they hardly changed a carbonate's.", "The onsets rest on HSE06's gap, which is too narrow in such crystals, and leave out excitons, which lower a real edge and so take back much of that error, or reverse it. In our two tests, that gap lay 0.3 and 0.4 eV above the measured edge of absorption.", "Coordinates of k are in the reciprocal axes of the conventional cell.", "The remaining notes are on the crystal's structure and ground state.", "In a crystal of molecules, the gap in r²SCAN+rVV10 was typically 35 to 45% narrower than by G₀W₀ in our tests."], "values": {"refractive_index_at_long_wavelengths": 1.76, "electronic_permittivity": 3.09, "refractive_index_at_589_nm": 1.79, "refractive_index_at_589_nm_by_polarisation": {"nearly perpendicular to the bc plane": 1.72, "at 19° from b": 1.77, "at 25° from c": 1.89}, "birefringence_at_long_wavelengths": 0.151, "birefringence_at_589_nm": 0.171, "abbe_number": 29, "onset_of_direct_absorption_at_1_per_μm_eV": 5.15, "onset_above_band_gap_eV": 0.04, "onset_of_direct_absorption_at_10_per_μm_eV": 5.34, "direct_absorption_at_589_nm_per_μm": 0, "efficiency_of_an_ideal_solar_cell_0.5_μm_thick_by_direct_absorption_percent": 0.0}, "structure": {"cell": {"a": 7.848, "b": 8.6, "c": 12.641, "alpha": 96.8, "beta": 107.08, "gamma": 110.68}, "sites": [["C", "2i", 0.0043, 0.1946, 0.4488], ["C", "2i", -0.0036, 0.9396, 0.8474], ["C", "2i", 0.0287, 0.8997, 0.6578], ["C", "2i", 0.0397, 0.1768, 0.2629], ["C", "2i", 0.1072, 0.3712, 0.4776], ["C", "2i", 0.1425, 0.357, 0.2923], ["C", "2i", 0.1741, 0.4507, 0.3994], ["C", "2i", 0.2127, 0.752, 0.2638], ["C", "2i", 0.2157, 0.4454, 0.206], ["C", "2i", 0.2845, 0.7525, 0.1676], ["C", "2i", 0.3258, 0.6449, 0.2512], ["C", "2i", 0.3528, 0.3752, 0.1741], ["C", "2i", 0.3531, 0.3556, 0.0633], ["C", "2i", 0.4114, 0.7692, 0.8888], ["C", "2i", 0.4068, 0.7452, 0.7768], ["C", "2i", 0.476, 0.3262, 0.2541], ["C", "2i", 0.4698, 0.2834, 0.0321], ["C", "2i", 0.4666, 0.2907, 0.6655], ["H", "2i", 0.0448, 0.5721, 0.877], ["H", "2i", -0.03, 0.114, 0.0794], ["H", "2i", 0.0504, 0.8692, 0.4916], ["H", "2i", 0.1329, 1.0359, 0.1569], ["H", "2i", 0.1078, 0.0381, 0.6807], ["H", "2i", 0.1342, 0.4476, 0.5602], ["H", "2i", 0.1158, 1.063, 0.8625], ["H", "2i", 0.1748, 0.686, 0.0833], ["H", "2i", 0.2505, 0.5892, 0.4229], ["H", "2i", 0.2575, 0.3921, 0.0003], ["H", "2i", 0.3234, 0.8288, 0.9136], ["H", "2i", 0.3126, 0.7834, 0.7137], ["H", "2i", 0.4045, 0.8696, 0.1735], ["H", "2i", 0.4033, 0.152, 0.6326], ["H", "2i", 0.377, 0.323, 0.7083], ["H", "2i", 0.4766, 0.3397, 0.3406], ["H", "2i", 0.4663, 0.2677, 0.9449], ["H", "2i", 0.4572, 0.3488, 0.5929], ["O", "2i", 0.0539, 0.4032, 0.1023], ["Cl", "2i", 0.0428, 0.3457, 0.7645], ["Cl", "2i", 0.3211, 0.9382, 0.3764]], "relaxed_in": "r²SCAN+rVV10", "starting_structure": "a measured one from the Crystallography Open Database"}, "ground_state": {"method": "r²SCAN+rVV10", "program": "dft", "energy_above_hull_meV_per_atom": 189, "magnetic_order": "none"}, "notes_on_the_results": {"notes": ["Every transition is moved up by 0.80 eV, which makes the least direct gap 5.14 eV, as in HSE06. The band gap in HSE06 is 5.11 eV, and without phonons nothing is absorbed between the two.", "The transition across r²SCAN+rVV10's least direct gap, at the zone-boundary point k = (0.5, 0, −0.5), is forbidden or nearly so: its Kane energy 2|p|²/m is under 0.01 eV. The first transition at that point whose mean Kane energy is 1 eV or more lies 0.30 eV higher.", "Some polarisation reaches 1 per μm at 5.14 eV, and at 5.28 eV all of them do, a spread of 0.14 eV. The first polarisation lies at 14° from c and the last at 21° from a, 86° apart.", "Up to 12 eV, the mean ε₂, smoothed by 0.1 eV, has a peak of 5.8 at 5.8 eV.", "The remaining notes are on the crystal's structure and ground state.", "Its volume ends 8% smaller than in the measured structure from which it began. The calculation leaves out thermal and zero-point expansion."]}, "run_times": {"this_property": ["HSE06 single point with band energies (78 atoms, 12 k-points, bands at 8 k-points): 53 s on 32 vCPUs (Intel Xeon).", "r²SCAN+rVV10 single point with independent-particle optics (78 atoms, 24 k-points, 293 bands, k·p interpolation between the k-points): 63 s on 16 vCPUs (Intel Xeon).", "r²SCAN+rVV10 single point with independent-particle optics (78 atoms, 24 k-points, 1 k-point for the optics, 116 empty bands): 42 s on 16 vCPUs (Intel Xeon).", "Together these used 56 vCPU-minutes."]}}